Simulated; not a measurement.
{"formula": "BaLa2Cr2TiO9", "space_group": "Cmmm", "property": "orbital make-up of the electronic states", "method": {"name": "r²SCAN+U (U = 1 eV on Cr and 1.4 eV on Ti), with Löwdin's projections of the states", "program": "our DFT code", "known_error": "In our tests on eleven compounds of Cr to Ni, VASP's U, which acts on other orbitals than our DFT code's, gave the d states 1 to 9 points more of the valence edge, in one made the lowest empty state another band's, and moved the d states' centre up by up to 0.4 eV and the anion's p down by up to 0.6 in the five where those were compared, while another choice of orbitals often changes a share by 10 to 60% of itself."}, "notes": ["Our DFT code projects the states on free atoms' orbitals, made orthogonal by Löwdin's method, and our own script averages over energy, so counts and shares are approximate.", "A shell's centre is the mean energy of the middle 80% of its filled states, over all its element's atoms, and its marks are the means around their 10% and 90% points. Its count includes its share of the bonds, so a formally empty shell has one too.", "What a shell has below the lowest energy that is counted, as in the 2s bands of N, O and F, is left out, so its count can be short.", "Energies are from the valence-band top, and states are counted down to −12 eV, or −17 for Ba 5p. A shell may have gaps between its marks, so its centre is a mean and needn't be a level. Weight in a distant band can pull a mark far out, and the centre too.", "The U lowers the filled states of the shell that it acts on and raises the empty ones, so these figures depend on its size.", "The shares of the highest filled and the lowest empty state are means over any states that are degenerate with them. Those within 0.3 eV can differ, since a flatter band nearby can outweigh that state.", "The rest of the states lies in shells that aren't named, such as most elements' outer s, or in no orbital, as between the atoms. Most metals' empty p shells aren't projected on, so their neighbours' counts and shares take in part of that weight.", "The empty d shell of Ba is projected on for the shares, and not for the counts.", "The d shells of Ba and La are wide enough to take in part of the neighbours' states, so their weight in the filled states can be too high.", "The f shell of La is empty in the free atom, so its count is mixed in from other states, and its weight in the filled states depends much on the projection.", "r²SCAN puts the empty f levels of La too low, so their share of the lowest empty states can be too high.", "These states are calculated without spin–orbit coupling, which would split Ba 5p.", "The remaining notes are on the crystal's structure and ground state.", "In our tests on oxides, the gap in r²SCAN with a U missed measured ones by 0.5 eV on average, and was about as often too wide as too narrow.", "r²SCAN+U can choose the wrong magnetic order, or give one to a crystal that really has none."], "values": {"filled_shells": {"Ba 5p": {"electrons_per_atom": 5.9, "centre_eV": -11.3, "lower_mark_eV": -11.5, "upper_mark_eV": -9.2}, "La 5d": {"electrons_per_atom": 1.1, "centre_eV": -3.58, "lower_mark_eV": -5.2, "upper_mark_eV": -1.3}, "La 4f": {"electrons_per_atom": 0.2, "centre_eV": -2.54, "lower_mark_eV": -4.6, "upper_mark_eV": -0.8}, "Cr 3d": {"electrons_per_atom": 4.1, "centre_eV": -2.38, "lower_mark_eV": -4.9, "upper_mark_eV": -0.2}, "Ti 3d": {"electrons_per_atom": 1.9, "centre_eV": -4.28, "lower_mark_eV": -5.4, "upper_mark_eV": -2.2}, "O 2p": {"electrons_per_atom": 5.0, "centre_eV": -3.22, "lower_mark_eV": -5.1, "upper_mark_eV": -1.4}}, "shares_within_0.3_eV_of_the_valence_band_top_percent": {"Cr 3d": 59, "O 2p": 34, "La 5d": 3, "La 4f": 1, "Ti 3d": 1, "Ba 5d": 1, "the rest": 2}, "shares_within_0.3_eV_of_the_conduction_band_bottom_percent": {"Ti 3d": 75, "O 2p": 11, "Cr 3d": 5, "La 5d": 3, "La 4f": 3, "Ba 5d": 1, "the rest": 1}, "shares_of_the_highest_filled_state_percent": {"Cr 3d": 59, "O 2p": 36, "La 5d": 3, "La 4f": 1, "the rest": 2}, "shares_of_the_lowest_empty_state_percent": {"Ti 3d": 75, "O 2p": 11, "Cr 3d": 5, "La 5d": 4, "La 4f": 2, "Ba 5d": 1, "the rest": 1}}, "structure": {"cell": {"a": 5.571, "b": 16.546, "c": 3.916}, "sites": [["Ba", "2a", 0, 0, 0], ["La", "4i", 0, 0.329, 0], ["Cr", "4j", 0, 0.1672, 0.5], ["Ti", "2c", 0.5, 0, 0.5], ["O", "2b", 0.5, 0, 0], ["O", "4f", 0.25, 0.25, 0.5], ["O", "4i", 0, 0.1738, 0], ["O", "8q", 0.2375, 0.4135, 0.5]], "relaxed_in": "r²SCAN+U (U = 1 eV on Cr and 1.4 eV on Ti)", "starting_structure": "a calculated one from the Materials Project"}, "ground_state": {"method": "r²SCAN+U", "program": "our DFT code", "energy_above_hull_meV_per_atom": 19, "magnetic_order": "antiferromagnetic"}, "notes_on_the_results": {"notes": ["The highest energy at which Ba 5p holds most of the states is −11.01 eV, and the next band begins 4.85 eV above that."]}, "run_times": {"this_property": ["Our DFT code, r²SCAN+U single point with density of states, 2 runs (30 atoms, 100 k-points, 847-point k-mesh for the density of states, spin-polarised): 88 s to 1.9 min each on 16 vCPUs (AMD EPYC).", "Of these, the runs added for the analysis of the shells (methods run: r²SCAN+U) used 23 vCPU-minutes.", "Of these, the runs added for the analysis of the band edges (methods run: r²SCAN+U) used 31 vCPU-minutes.", "A calculation may also rest on runs that weren't added for it."]}}